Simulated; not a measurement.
{"formula": "ErPO4", "space_group": "I4_1/amd", "property": "relaxed structure and ground state", "method": {"name": "BEEF-vdW", "program": "VASP 6.6.1", "in_general": "The crystal is relaxed with density functional theory in VASP, a plane-wave PAW code, using BEEF-vdW, a nonlocal van der Waals functional that was trained on molecules, solids and surfaces, with spin. DFT starts from a learned potential's guess (PET-MAD or PET-OMat) where that lies near the starting structure, and from the starting structure too where the guess goes far. A few collinear magnetic orders are tried wherever a moment survives, and the relaxation keeps the starting symmetry unless such an order lowers it. All this is at 0 K, for perfectly ordered crystals, without zero-point energy, spin–orbit coupling or a Hubbard U. VASP gives the energies, forces and stresses, and our own optimiser moves the atoms and the cell, with the stress corrected for the finite cutoff.", "caveats": ["Holding 4f in the core can leave false steps in formation energy against La and Lu, which keep it in the valence. We haven't measured them in BEEF-vdW. A frozen 4f shell overstates the lanthanides' contraction. In our r²SCAN tests against measured cells, insulators' volumes were typically 2% too large with Pr or Nd and 1 to 2% too small with Dy to Tm, against 0.5% too large with Y, La or Lu.", "Our PAW files hold the 4f electrons of Er in the core, as those of a trivalent ion, so its 4f moments and levels are left out unless a method treats that shell by name."]}, "notes": ["Er is calculated as trivalent, with its 4f electrons held in the core, so their moment and levels are left out.", "Holding 4f in the core can leave false steps in formation energy against La and Lu, which keep it in the valence. We haven't measured them in BEEF-vdW. A frozen 4f shell overstates the lanthanides' contraction. In our r²SCAN tests against measured cells, insulators' volumes were typically 2% too large with Pr or Nd and 1 to 2% too small with Dy to Tm, against 0.5% too large with Y, La or Lu."], "structure": {"origin_choice": 2, "cell": {"a": 6.931, "c": 6.03}, "sites": [["Er", "4a", 0, 0.75, 0.125], ["P", "4b", 0, 0.25, 0.375], ["O", "16h", 0, 0.0755, 0.214]], "relaxed_in": "BEEF-vdW", "starting_structure": "a measured one from the Crystallography Open Database", "before_relaxation": {"space_group": "I4_1/amd", "origin_choice": 2, "cell": {"a": 6.851, "c": 5.997}, "sites": [["Er", "4a", 0, 0.75, 0.125], ["P", "4b", 0, 0.25, 0.375], ["O", "16h", 0, 0.0743, 0.216]]}}, "values": {"volume_Å3_per_atom": 12.07, "density_g_per_cm3": 6.01, "formation_energy_eV_per_atom": -3.044, "band_gap_eV": 6.1, "least_direct_gap_eV": 6.1, "magnetic_order_without_4f_moments": "none"}, "measured": ["Measured at an unlisted temperature: a = 6.851 Å and c = 5.997 Å (Ni et al., American Mineralogist 80, 21, 1995; COD 9001658). The relaxed volume is 2.9% larger. In the measured cell, the relaxed fractional coordinates put every atom within 0.02 Å of its measured place."], "notes_on_the_results": {"notes": ["Relaxed ErPO₄: space group I4_1/amd, 12 atoms in the primitive cell, 12.07 Å³ per atom, 6.01 g/cm³", "Neighbours: Er has 8 O (4 at 2.32 and 4 at 2.38 Å) [distorted ErO₈ triangular dodecahedron]. P has 4 O at 1.55 Å. O has 1 P at 1.55 Å and 2 Er at 2.32 and 2.38 Å. The shortest Er–Er distance is 3.78 Å.", "Formation energy: −3.044 eV per atom, from hcp Er (space group P6_3/mmc), black P (space group Cmce; measured enthalpies usually start from red P or else from white P, which lies higher) and O₂ molecules.", "Magnetism: no moments survive from a start with parallel spins. Er's 4f moment is left out, since its 4f electrons are held in the core.", "Band gap (BEEF-vdW): 6.10 eV, direct, at Γ."]}, "run_times": {"this_calculation": ["VASP, BEEF-vdW single point, 2 runs (12 atoms): 40 s (32 k-points, spin-polarised, light settings) and 45 s (144 k-points) on 16 vCPUs (AMD EPYC).", "The learned potential PET-OMat, finite-difference Hessian to precondition DFT's relaxation (12 atoms): 7 s on 4 vCPUs (AMD EPYC).", "VASP, BEEF-vdW relaxation (12 atoms, 32 k-points, 3 steps): 79 s on 16 vCPUs (AMD EPYC).", "VASP, BEEF-vdW single point with band energies (12 atoms, 4×4×4 k-mesh, bands at 79 k-points): 81 s on 16 vCPUs (AMD EPYC).", "Together these used 66 vCPU-minutes."]}}